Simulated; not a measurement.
{"formula": "YSbTe", "space_group": "Pnma", "property": "Bader charges", "method": {"name": "r²SCAN+rVV10, with Bader's analysis of the density", "program": "our DFT code", "known_error": "In our tests on over 100 crystals, our DFT code's and VASP's mean charges of an element differed by 0.01 e in the median, and by about 0.3 e at most, in perchlorates, where our DFT code's match a calculation with all the electrons."}, "notes": ["A Bader charge is not an oxidation state: in a salt it's usually smaller, and in an alloy it also counts how the atoms share the space.", "Our own script averages the atoms' charges, and gives any maximum of the density on a bond between two like atoms of a non-metal or metalloid to those atoms.", "The values leave out spin–orbit coupling.", "The remaining notes are on the crystal's structure and ground state.", "Without spin–orbit coupling, a narrow gap in r²SCAN+rVV10 of a compound of Sb, Te, Hg or Tl can be too wide as well as too narrow."], "structure": {"cell": {"a": 7.82, "b": 4.211, "c": 10.244}, "sites": [["Y", "4c", 0.2237, 0.25, 0.1603], ["Sb", "4c", 0.1122, 0.25, 0.457], ["Te", "4c", 0.0782, 0.25, 0.8474]], "relaxed_in": "r²SCAN+rVV10", "starting_structure": "a calculated one from the Alexandria database"}, "values": {"mean_charges_e": {"Y": 1.76, "Sb": -0.6, "Te": -1.15}, "mean_basin_volumes_Å3": {"Y": 16.3, "Sb": 30.6, "Te": 37.4}}, "ground_state": {"method": "r²SCAN+rVV10", "program": "our DFT code", "energy_above_hull_meV_per_atom": 33, "magnetic_order": "none"}, "notes_on_the_results": {"notes": ["The remaining notes are on the crystal's structure and ground state.", "The crystal lies 33 meV per atom above another structure of this formula, one built by analogy with a form of LaSbTe, in space group Pnma too but with its atoms arranged differently."]}, "run_times": {"this_property": ["Our DFT code, r²SCAN+rVV10 single point with Bader charges (12 atoms, 120 k-points): 37 s on 4 vCPUs (AMD EPYC)."]}}